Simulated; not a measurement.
{"formula": "Zn2PtO4", "space_group": "P4_322", "property": "band gap", "method": {"name": "HSE06, without phonons or spin–orbit coupling, but for the values that name the coupling", "program": "dft", "known_error": "We have no test on such crystals, and in our tests on nine compounds of Pd, Pt or Ir without moments, none an oxide, fluoride or chloride, HSE06 missed the measured gap by 0.3 eV on average, either way."}, "notes": ["If this gap lies between the filled and the empty d levels of Pt, excitations within that shell can absorb light far below it.", "The change that spin–orbit coupling makes to the gap is from HSE06 made self-consistent with it."], "values": {"band_gap_eV": 3.51, "gap_type": "indirect, but nearly direct", "valence_top_at": "A", "conduction_bottom_at": "M", "least_direct_gap_eV": 3.53, "least_direct_gap_at": "A", "band_gap_with_spin_orbit_eV": 3.49, "gap_type_with_spin_orbit": "direct, or nearly so", "least_direct_gap_with_spin_orbit_eV": 3.49}, "structure": {"cell": {"a": 6.051, "c": 8.512}, "sites": [["Zn", "4a", 0, 0.2298, 0], ["Zn", "4c", 0.2529, 0.2529, 0.625], ["Pt", "4b", 0.5, 0.2449, 0], ["O", "8d", 0.0148, 0.2609, 0.2442], ["O", "8d", 0.2554, 0.4775, 0.013]], "relaxed_in": "r²SCAN", "starting_structure": "a guess, made by putting other elements into another crystal's structure, and relaxing or resizing it with learned potentials"}, "ground_state": {"method": "r²SCAN", "program": "dft", "energy_above_hull_meV_per_atom": 0, "band_gap_eV": 2.2, "band_gap_with_spin_orbit_eV": 2.15, "magnetic_order": "none"}, "run_times": {"this_property": ["HSE06 single point with band energies, 2 runs (28 atoms): 27 s (18 k-points, bands at 3 k-points) and 37 s (32 k-points, bands at 1 k-point) on 16 vCPUs (AMD EPYC).", "HSE06+SOC single point with band energies (28 atoms, 18 k-points, bands at 3 k-points): 2.6 min on 32 vCPUs (AMD EPYC).", "Together these used 1.7 vCPU-hours."]}}